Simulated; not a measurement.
{"formula": "Fe3Ga2Si3", "space_group": "P-1", "property": "altermagnetism and spin splitting", "method": {"name": "r²SCAN", "program": "dft", "known_error": "Its classing of a given order agreed with a second analysis for all 137 antiferromagnets in our tests, so it is as sure as the calculated order and structure."}, "notes": ["These values belong to the calculated collinear order, which may well not be the real one, and another order would have others.", "The remaining notes are on the crystal's structure and ground state.", "r²SCAN puts the magnetic metals Cr, Fe and Co too low in energy beside many of their compounds, so one that has been made can seem unstable, most of all where that element is among its competing phases.", "In an intermetallic compound, boride, carbide or silicide of a transition metal, the gap in r²SCAN can be too wide as well as too narrow.", "r²SCAN can choose the wrong magnetic order, or give one to a crystal that really has none."], "caution": "The crystal's structure or ground state is in some doubt; see the notes after the results.", "values": {"is_altermagnet": false, "largest_spin_moment_within_a_sphere_μB": 0.43}, "structure": {"cell": {"a": 4.574, "b": 6.339, "c": 7.454, "alpha": 102.58, "beta": 107, "gamma": 100.24}, "sites": [["Fe", "2i", 0.0404, 0.2886, 0.4173], ["Fe", "2i", 0.1332, 0.3156, 0.0557], ["Fe", "2i", 0.3655, 0.0311, 0.2342], ["Ga", "2i", 0.0324, 0.6299, 0.2678], ["Ga", "2i", 0.4271, 0.6765, 0.0721], ["Si", "2i", 0.1842, 0.9744, 0.891], ["Si", "2i", 0.2679, 0.026, 0.5227], ["Si", "2i", 0.4627, 0.5931, 0.6496]], "relaxed_in": "r²SCAN", "starting_structure": "a guess, made by putting other elements into another crystal's structure, and relaxing or resizing it with learned potentials"}, "ground_state": {"method": "r²SCAN", "program": "dft", "energy_above_hull_meV_per_atom": 68, "magnetic_order": "antiferromagnetic", "kind_of_order_is_decided_in_this_method": false}, "notes_on_the_results": {"notes": ["In the calculated order, spins are opposed in all of the Fe1–Fe1 pairs at 2.83 Å and in all at 4.10 Å. An element's sites are numbered as they come in the structure. The real crystal's pattern can be another.", "It isn't an altermagnet, since an inversion takes one spin's atoms to the other's, which makes the two spins' bands the same at every k-point. None of the orders that were searched is one.", "The remaining notes are on the crystal's structure and ground state.", "The magnetic order is undecided, since the lowest states are too close to rank with confidence."]}}